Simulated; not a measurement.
{"formula": "GeS", "space_group": "Cmcm", "property": "band gap under pressure", "method": {"name": "r²SCAN+rVV10, from cells of slightly less and more volume with the shape and atoms relaxed, at 0 K", "program": "dft", "known_error": "In our tests of r²SCAN on nine mostly stiff crystals without moments, the gap's dE/d ln V was on average 1.0 eV from the measured one and its dE/dP 7 meV per GPa, though a soft crystal's error per GPa can be many times that."}, "notes": ["Its molecules, chains or layers are only weakly bound to one another, so the modulus, and any slope per GPa, is rough."], "caution": "Some of these results are doubtful; see the notes after them.", "structure": {"cell": {"a": 3.854, "b": 10.839, "c": 3.841}, "sites": [["Ge", "4c", 0, 0.1351, 0.25], ["S", "4c", 0, 0.3523, 0.25]], "relaxed_in": "r²SCAN+rVV10", "starting_structure": "a calculated one from the Alexandria database"}, "values": {"gap_slope_with_pressure_meV_per_GPa": -120, "gap_slope_with_log_volume_eV": 4.38, "least_direct_gap_slope_with_log_volume_eV": 2.15, "hydrostatic_bulk_modulus_GPa": 36.4}, "measured": ["Measured on GeS (alpha-SnS type, Pnma): bulk modulus 40.7 GPa."], "ground_state": {"method": "r²SCAN+rVV10", "program": "dft", "energy_above_hull_meV_per_atom": 88, "band_gap_eV": 0.51, "magnetic_order": "none"}, "notes_on_the_results": {"notes": ["With 2% less and more volume (steps of 0.02 in ln V), and the shape and atoms relaxed, the pressure changes by +0.78 and −0.67 GPa, which is a bulk modulus of 36.4 GPa. Each 1% of volume changes a by 0.19%, b by 0.57% and c by 0.24%.", "The r²SCAN+rVV10 gap changes by −85 meV when squeezed and by +90 meV when stretched, so dE/d ln V is 4.38 eV and dE/dP is −120.4 meV per GPa.", "The least direct gap changes by −42 meV when squeezed and by +44 meV when stretched, so its dE/d ln V is 2.15 eV and its dE/dP is −59.0 meV per GPa.", "A small strain leads to a lower energy, so the structure may be unstable, and these results are for it with its symmetry kept.", "The remaining notes are on the crystal's structure and ground state.", "Another structure of this formula, a measured one (COD 2107064) in space group Pnma, lies 68 meV per atom below the crystal.", "At its size, the gap in r²SCAN+rVV10 is typically 20 to 40% too narrow, by our tests, and can be under half the real one."]}, "run_times": {"this_property": ["r²SCAN+rVV10 relaxation in a fixed cell, 6 runs (4 atoms, 480 k-points): from 12 s (1 step) to 25 s (4 steps) on 4 vCPUs (Intel Xeon), summing to 1.9 min.", "r²SCAN+rVV10 single point with band energies, 3 runs (4 atoms, 256 k-points, bands at 74 k-points): 11 s each on 4 vCPUs (Intel Xeon), summing to 33 s.", "Together these used 9.6 vCPU-minutes."]}}